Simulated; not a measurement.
{"material": "AlN with Sc on 33.3% of the cation sites, with the dopants in quasi-random arrangement 4, stress-free", "wanted": "its permittivity, stiffness and piezoelectric constants", "series": ["AlN with 16 Sc on cation sites, in a cell of 48 formula units, stress-free: the dopants' arrangement changes", "AlN with n Sc on cation sites, in a cell of 48 formula units, with the dopants in quasi-random arrangement 4, stress-free: the number n changes"], "method": "Plane-wave PAW DFT in our DFT code, at 0 K, in a neutral periodic cell of 48 formula units, Al32Sc16N48, with a smooth cutoff centred at 570 eV (510 in HSE06). Structures were searched with the learned potential PET-MAD, and relaxed on the forces of r²SCAN+rVV10. The cations are in one fixed quasi-random arrangement. The cell's a and c are relaxed, and it keeps its hexagonal shape. Values in r²SCAN, PBEsol, LDA and HSE06 are each relaxed again in that functional, on its own lattice. Gaps are between the last filled and the first empty level on four k-points that include Γ, after a search for lower electronic states. Optical permittivities and Born charges are by perturbation theory, on k-points that our DFT code refines. The ions' harmonic response, the stiffness and the Berry phases are by finite differences on the k-point (¼, ¼, ¼), and in HSE06 on those four points.", "definitions": "Permittivities are relative and at fixed strain, stiffnesses are at fixed field, and piezoelectric constants are the proper ones. All are those of one domain, with no part from moving walls, hopping defects or a change of phase. Axis 3 is c, from a cation to the anion that it bonds along c, and the tensors are averaged about it. d33f = e33/C33 and e31f = e31 − e33·C13/C33 are a clamped film's, kt² = e33²/(e33² + ε₀·ε33·C33), and the sound speed is the longitudinal one at open circuit. The effective polar frequency is that at which one vibration with all the Born charges' strength would give the ions' part of the permittivity. The shifts are means along axis 3, for a field or a strain along it, and linearity is tested only there. Coordinations are Hoppe's effective ones.", "known_errors": ["Mean errors of r²SCAN+rVV10 against measurements at room temperature, with marks that were set beforehand: undoped wurtzites' stiffness, 5% on 15 values (mark 10%); undoped wurtzites' piezoelectric constants, 17% on 6 values (mark 20%); undoped wurtzites' static permittivity, 8% on 5 values (mark 15%); AlScN's stiffness, 5% on 14 values (mark 10%) and 8% on 6 changes with doping (mark 50%); AlScN's piezoelectric constants e, 10% on 11 values (mark 20%) and 22% on 2 changes with doping (mark 50%); AlScN's piezoelectric constants d, 13% on 7 values (mark 30%); d33 in wurtzite alloys other than AlScN, 57% on 4 values (mark 30%), which misses; their gain in d33, 37% on 6 changes with doping (mark 50%); AlN alloys' coupling, 36% on 7 values (mark 30%) and 65% on 2 changes with doping (mark 50%), which misses; AlN alloys' sound speed, 6% on 5 values (mark 7%) and 20% on 3 changes with doping (mark 50%); AlN alloys' static permittivity, 19% on 8 values (mark 20%); wurtzites' optical permittivity, 12% on 11 values (mark 10%) and 37% on 5 changes with doping (mark 50%), which misses.", "For AlN and its alloys alone, the sizes were off by these amounts: static permittivity −35 to +15% (9 values); constants e −13 to +24% (14 values); constants d −22 to +28% (9 values); coupling −4 to +94% (7 values); stiffness −16 to +14% (19 values); optical permittivity −6 to −3% (3 values).", "Most alloys' measured values are films' or resonators', and laboratories differ by up to about half, so that error may not all be the method's. Strained films, GaN's piezoelectric constants and hosts other than AlN, GaN and ZnO weren't checked against measurements.", "Against denser k-meshes, in three alloys, the semilocal permittivities, stiffnesses and e33 moved by 0.2% at most, and the shears' e by under 2%.", "In 8 polar cells VASP, along our DFT code's patterns of shifts, differed on average by 12.6% in the ions' part of ε33, 1.2% in e33 and 0.3% in C33.", "In 12 nitride alloys, the standard deviation between two or three quasi-random arrangements was 0 to 8% in e33, 1 to 12% in d33f and 0 to 5% in ε33."], "phases": {"wurtzite": {"static_permittivity_33": {"r²SCAN+rVV10": 12.92, "r²SCAN": 12.87, "PBEsol": 13.87, "LDA": 13.71, "HSE06": 12.76}, "static_permittivity_11": {"r²SCAN+rVV10": 9.45, "r²SCAN": 9.49, "PBEsol": 10.01, "LDA": 9.83, "HSE06": 9.26}, "optical_permittivity_33": {"r²SCAN+rVV10": 5.21, "r²SCAN": 5.19, "PBEsol": 5.71, "LDA": 5.66, "HSE06": 4.96}, "optical_permittivity_11": {"r²SCAN+rVV10": 4.97, "r²SCAN": 4.95, "PBEsol": 5.4, "LDA": 5.36, "HSE06": 4.74}, "e33_C_per_m2": {"r²SCAN+rVV10": 2.55, "r²SCAN": 2.43, "PBEsol": 2.69, "LDA": 2.86, "HSE06": 2.55}, "e31_C_per_m2": {"r²SCAN+rVV10": -0.73, "r²SCAN": -0.69, "PBEsol": -0.75, "LDA": -0.8, "HSE06": -0.71}, "e15_C_per_m2": {"r²SCAN+rVV10": -0.23, "r²SCAN": -0.22, "PBEsol": -0.24, "LDA": -0.25, "HSE06": -0.22}, "d33_pm_per_V": {"r²SCAN+rVV10": 22.5, "r²SCAN": 20.4, "PBEsol": 29.2, "LDA": 32.2, "HSE06": 22.6}, "d31_pm_per_V": {"r²SCAN+rVV10": -7.9, "r²SCAN": -7.2, "PBEsol": -10.2, "LDA": -11.2, "HSE06": -7.9}, "d15_pm_per_V": {"r²SCAN+rVV10": -2.2, "r²SCAN": -2.1, "PBEsol": -2.4, "LDA": -2.4, "HSE06": -2.1}, "d33f_pm_per_V": {"r²SCAN+rVV10": 12.35, "r²SCAN": 11.55, "PBEsol": 14.65, "LDA": 15.38, "HSE06": 12.42}, "e31f_C_per_m2": {"r²SCAN+rVV10": -2.36, "r²SCAN": -2.18, "PBEsol": -2.67, "LDA": -2.94, "HSE06": -2.36}, "thickness_coupling_kt2_percent": {"r²SCAN+rVV10": 21.6, "r²SCAN": 19.8, "PBEsol": 24.3, "LDA": 26.6, "HSE06": 21.9}, "C33_GPa": {"r²SCAN+rVV10": 206, "r²SCAN": 211, "PBEsol": 184, "LDA": 186, "HSE06": 205}, "C11_GPa": {"r²SCAN+rVV10": 314, "r²SCAN": 313, "PBEsol": 297, "LDA": 311, "HSE06": 317}, "C12_GPa": {"r²SCAN+rVV10": 153, "r²SCAN": 149, "PBEsol": 150, "LDA": 160, "HSE06": 151}, "C13_GPa": {"r²SCAN+rVV10": 132, "r²SCAN": 129, "PBEsol": 131, "LDA": 139, "HSE06": 132}, "C44_GPa": {"r²SCAN+rVV10": 105, "r²SCAN": 105, "PBEsol": 99, "LDA": 104, "HSE06": 107}, "sound_speed_along_c_km_per_s": {"r²SCAN+rVV10": 8.81, "r²SCAN": 8.82, "PBEsol": 8.47, "LDA": 8.54, "HSE06": 8.81}, "gap_eV": {"r²SCAN+rVV10": 3.74, "r²SCAN": 3.78, "PBEsol": 3.27, "LDA": 3.23, "HSE06": 4.64}, "lattice_constants_A": {"r²SCAN+rVV10": [3.264, 4.988], "r²SCAN": [3.266, 5.007], "PBEsol": [3.27, 4.97], "LDA": [3.247, 4.914], "HSE06": [3.265, 4.988]}, "what_explains_them_in_r²SCAN+rVV10": {"c_over_a": 1.528, "mean_u": 0.3956, "least_and_most_buckling_of_a_column_A": [0.34, 0.62], "volume_per_cation_site_A3": 23.01, "density_g_per_cm3": 3.391, "by_element": {"Al": {"coordination": 4.0, "bond_A": 1.907, "bader_charge_e": 2.49, "born_charge_11_33_e": [2.63, 2.77], "shift_against_N_pm_per_MV_per_cm": 0.27, "shift_against_N_pm_per_percent_of_strain": 1.04}, "Sc": {"coordination": 4.0, "bond_A": 2.074, "bader_charge_e": 1.88, "born_charge_11_33_e": [3.02, 3.23], "shift_against_N_pm_per_MV_per_cm": 0.44, "shift_against_N_pm_per_percent_of_strain": 2.34}, "N": {"coordination": 3.8, "bond_A": 1.946, "bader_charge_e": -2.29, "born_charge_11_33_e": [-2.76, -2.92]}}, "largest_shear_stress_that_the_held_shape_leaves_GPa": 0.8, "effective_polar_frequency_11_33_per_cm": [613, 495], "ions'_part_of_the_permittivity_33": {"linear": 7.71, "between fields of ±1 MV/cm": 7.69}, "with_the_ions_clamped": {"e33_C_per_m2": -0.5, "C33_GPa": 363}, "ions'_part_of_e33_C_per_m2": {"linear": 3.05, "between strains of ±0.5%": 3.05}}}}, "changes": {"from": "AlN with Sc on 33.3% of the cation sites, stress-free", "the wurtzite phase's static permittivity along c": {"r²SCAN+rVV10": -0.01, "r²SCAN": -0.02, "PBEsol": -0.04, "LDA": -0.05, "HSE06": -0.02, "methods_agree_on_the_sign": "too close to tell"}, "the wurtzite phase's e33, in C/m²": {"r²SCAN+rVV10": 0.03, "r²SCAN": 0.02, "PBEsol": 0.0, "LDA": 0.01, "HSE06": 0.02, "methods_agree_on_the_sign": "too close to tell"}, "the wurtzite phase's d33 with its plane clamped, in pm/V": {"r²SCAN+rVV10": 0.29, "r²SCAN": 0.23, "PBEsol": 0.13, "LDA": 0.09, "HSE06": 0.25, "methods_agree_on_the_sign": "yes"}, "the wurtzite phase's thickness coupling kt², in %": {"r²SCAN+rVV10": 0.6, "r²SCAN": 0.5, "PBEsol": 0.3, "LDA": 0.2, "HSE06": 0.5, "methods_agree_on_the_sign": "yes"}, "the wurtzite phase's C33, in GPa": {"r²SCAN+rVV10": -3, "r²SCAN": -2, "PBEsol": -1, "LDA": -1, "HSE06": -3, "methods_agree_on_the_sign": "too close to tell"}}, "r²SCAN+rVV10_structure_of_the_wurtzite_phase": {"cell_A": [[9.791, 0.0, 0.0], [0.0, 11.306, 0.0], [0.0, 0.0, 9.976]], "fractional_positions": {"Al": "0.0006 0.9965 0.9988; 0.0030 0.1655 0.2582; 0.1619 0.4249 0.2595; 0.0005 0.9954 0.5053; 0.0053 0.1639 0.7482; 0.1601 0.4146 0.7489; 0.0013 0.5066 0.0024; 0.1601 0.7530 0.0044; 0.0049 0.6642 0.2520; 0.1649 0.9204 0.2544; 0.0043 0.5065 0.5037; 0.1590 0.7537 0.4980; 0.9998 0.6679 0.7524; 0.1554 0.9150 0.7495; 0.3302 0.1611 0.2611; 0.3311 0.9929 0.5092; 0.4942 0.2501 0.5107; 0.3252 0.1659 0.7452; 0.4945 0.4175 0.7509; 0.4985 0.7516 0.9987; 0.3237 0.6690 0.2577; 0.3274 0.5022 0.5079; 0.5014 0.7506 0.5048; 0.5064 0.9124 0.7557; 0.6731 0.9928 0.0015; 0.8488 0.4152 0.2554; 0.8422 0.2530 0.5079; 0.8440 0.4234 0.7501; 0.8405 0.7495 0.9963; 0.8389 0.7484 0.5078; 0.6706 0.6716 0.7536; 0.8373 0.9119 0.7558", "Sc": "0.1625 0.2503 0.0078; 0.1658 0.2514 0.4860; 0.3249 0.9930 0.9853; 0.4962 0.2437 0.9884; 0.4876 0.4156 0.2488; 0.3229 0.5115 0.9907; 0.4893 0.9137 0.2425; 0.3280 0.6749 0.7355; 0.8420 0.2497 0.9894; 0.6710 0.1734 0.2517; 0.6687 0.9931 0.4955; 0.6708 0.1649 0.7370; 0.6730 0.5029 0.9909; 0.6704 0.6658 0.2439; 0.8482 0.9120 0.2422; 0.6695 0.4968 0.4984", "N": "0.0160 0.0103 0.1887; 0.1683 0.2548 0.2289; 0.9861 0.1545 0.4471; 0.1655 0.4340 0.4481; 0.9964 0.0003 0.6950; 0.1639 0.2496 0.6975; 0.0050 0.1506 0.9354; 0.1507 0.4215 0.9377; 0.0035 0.5024 0.1947; 0.1638 0.7549 0.2002; 0.9987 0.6670 0.4433; 0.1655 0.9182 0.4468; 0.0029 0.5065 0.6926; 0.1468 0.7589 0.6855; 0.0032 0.6669 0.9435; 0.1461 0.9062 0.9374; 0.3160 0.0064 0.1946; 0.4839 0.2408 0.1970; 0.3465 0.1534 0.4527; 0.4828 0.4118 0.4583; 0.3314 0.9939 0.7051; 0.4861 0.2539 0.7027; 0.3235 0.1642 0.9315; 0.4959 0.4198 0.9423; 0.3135 0.5109 0.2001; 0.4840 0.7378 0.1883; 0.3315 0.6689 0.4571; 0.4854 0.9085 0.4507; 0.3278 0.4921 0.7008; 0.5138 0.7541 0.6944; 0.3281 0.6897 0.9420; 0.5136 0.9116 0.9491; 0.6703 0.9979 0.1977; 0.8542 0.2560 0.1982; 0.6684 0.1815 0.4704; 0.8543 0.4121 0.4471; 0.6712 0.9846 0.7016; 0.8515 0.2601 0.7003; 0.6716 0.1515 0.9482; 0.8502 0.4261 0.9370; 0.6797 0.4858 0.2086; 0.8509 0.7391 0.1833; 0.6693 0.6774 0.4530; 0.8492 0.9059 0.4501; 0.6678 0.5010 0.7122; 0.8366 0.7476 0.7005; 0.6686 0.6820 0.9469; 0.8375 0.9136 0.9512"}}, "run_times": ["one phase's search with PET-MAD, and its r²SCAN+rVV10 relaxations in our DFT code, 2 runs (96 atoms): 133 to 171 s each on 8 vCPUs (AMD EPYC).", "r²SCAN+rVV10 relaxations and responses to fields and strains, for 1 phase, in our DFT code (96 atoms): 814 s on 16 vCPUs (AMD EPYC).", "the phases relaxed again in r²SCAN, in our DFT code, with steps from PET-MAD (96 atoms): 43 s on 8 vCPUs (AMD EPYC).", "r²SCAN relaxations and responses to fields and strains, for 1 phase, in our DFT code (96 atoms): 513 s on 16 vCPUs (AMD EPYC).", "the phases relaxed again in PBEsol, in our DFT code, with steps from PET-MAD (96 atoms): 39 s on 8 vCPUs (AMD EPYC).", "PBEsol relaxations and responses to fields and strains, for 1 phase, in our DFT code (96 atoms): 315 s on 16 vCPUs (AMD EPYC).", "the phases relaxed again in LDA, in our DFT code, with steps from PET-MAD (96 atoms): 46 s on 8 vCPUs (AMD EPYC).", "LDA relaxations and responses to fields and strains, for 1 phase, in our DFT code (96 atoms): 202 s on 16 vCPUs (AMD EPYC).", "HSE06 relaxations and responses to fields and strains, for 1 phase, in our DFT code (96 atoms): 130 s on one H200."]}